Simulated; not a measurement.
{"film": "amorphous In–Ga–Zn oxide (In:Ga:Zn = 5:1:3)", "defect": "an oxygen vacancy", "method": "Plane-wave PAW DFT in VASP 6.6.1, with the potentials In_d, Ga_d_GW, Zn, O and H, at 450 eV, in a periodic amorphous cell of about 72 metal atoms, made self-consistent at the one k-point (¼, ¼, ¼). Each run begins with a rough one in PBEsol, which in a charged cell gives a BRMIX warning, as it starts from neutral atoms. Every run is a single point at a structure that r²SCAN relaxed in our DFT code, in a cell that a learned potential had quenched. A defect's structure is a minimum from a search about one site. It needn't be the lowest there, nor its charge the stable one. The cell has one defect for about 100 O, and a uniform background cancels any charge. Its O are matched to the perfect film's by the least movement, which also names any vacant site, and a distance from the defect is from the nearest of that site and its H. r²SCAN and LAK are meta-GGAs, and HSE06 is a screened hybrid. A shift is a core electron's binding energy, as XPS sees it, less its element's mean in the perfect cell. An initial-state shift has no hole, and is that of the depth of r²SCAN's 1s level, for the metals too. A shift with the hole comes from the cost in total energy of taking an electron from one atom's O 1s, In 3d, Ga 2p or Zn 2p shell and out of the cell, while the valence electrons relax, without spin, and the atoms and the other core electrons are held. That cost less the 1s level's depth is set against its mean over eight O, or two atoms of that metal, drawn at random from the perfect cell, and the difference is added to the initial-state shift. A defect's cell is aligned with the perfect one on the levels of the half of the atoms that lie furthest from the defect. The atoms described are any hydroxyl's O, the nearest metal to any H on metal and, where electrons are trapped, the nearby metal or pair of metals whose spheres gain most s electrons in r²SCAN. Beside an H, those must also match the metals that hold the electrons in our DFT code. If that leaves no O or no metal, the most changed one is added, which is that within 4 Å whose 1s level the defect moves most, up or down. In, Ga and Zn count as bonded to O within 2.65, 2.35 and 2.5 Å, and to H within 2.45, 2.2 and 2.25, and H to O within 1.3.", "film's_making": "The film is modelled by 6 cubic, periodic and stoichiometric cells of 168 atoms, with no surface and no hydrogen of their own. A learned potential cooled each from a melt, at 10 K/ps from 1,900 to 700 K, at no pressure. 2 more of this film's cells were dropped for beginning to crystallise. r²SCAN relaxed the cells to zero pressure, though a cube keeps a shear stress of about 1 GPa, and aged them: it put a vacancy (neutral, and +2) or a proton at each O, or a hydride beside each metal atom, relaxed, undid that and relaxed again, and kept any form that was over 0.04 eV lower with no O–O or metal–metal bond. A wider search can still find lower ones. A sputtered or ALD film isn't made so, and its structure may differ.", "known_errors": "An initial-state shift can have the wrong sign beside a defect: in our first 450 or so defects, r²SCAN's hole added 0.4 to 1.0 eV at a hydroxyl, and took 0.3 to 1.0 eV from a metal with trapped electrons, 0.2 ± 0.1 from a hydride's metal and 0.1 ± 0.2 from an O beside a vacancy. Beside a charged defect that was alone, with no free carriers, the shifts would be roughly 0.2 eV higher for each positive charge and lower for each negative one, which can be 100% of them, and that isn't added. The few drawn atoms leave the zero of the shifts with a hole unsure by about 0.04 eV, or 8% of a shift of 0.5 eV. In five defects' cells, a cutoff of 600 eV or four k-points moved r²SCAN's shifts by at most 0.01 eV, or 2% of their mean size. Between gases, such shifts were within about 5% of those of PySCF with all electrons, though each metal had only two or three gases. No larger cell was tried, and no second code has repeated a film.", "lab_check": "Against hydroxyls' measured O 1s shifts in eight crystalline hydroxides and oxyhydroxides, r²SCAN's were 14% (0.16 eV) off on average, mostly too small, which passes our bar of 25%. LAK's and HSE06's were 12% off. In amorphous InGaZnO₄, ZnGa₂O₄ and ZnAl₂O₄, seven separations of O 1s from a metal's line, less the same in that metal's own oxide, were 92% (0.23 eV) off in r²SCAN, which misses that bar, though the sources themselves scatter by 0.1 to 0.3 eV. The shifts of metal–metal bonds in GaSe and InSe had the right sign and were 33% too small, but are too few for a test. No shift at a vacancy or a hydride was checked.", "series": "XPS shifts: oxygen vacancies in amorphous In–Ga–Zn oxide (In:Ga:Zn = 5:1:3)", "cell": {"name": "cell 2, site 151", "atoms_with_no_defect": "In40 Ga8 Zn24 O96", "side_Å": 12.97, "film's_density_g/cm³": 6.31}, "charge": "0", "metals_about_the_vacant_site_in_the_perfect_film": "GaZn2", "atoms_within_4_Å_of_the_defect_or_described_below,_by_their_numbers_in_this_cell,_xyz_in_Å": "the vacant site: 0.00 0.00 0.00; Ga 43: 0.62 -1.33 -0.54; Zn 64: 0.94 1.36 -0.38; Zn 67: -0.98 0.28 1.49; O 83: -0.87 -2.18 -1.32; O 162: 1.50 -2.30 0.91; O 81: -2.07 1.22 -1.61; In 8: -2.45 -0.80 -1.45; O 101: -0.83 -1.39 2.50; O 93: 1.91 -1.66 -1.84; O 122: 1.80 2.39 1.06; O 104: 2.50 1.22 -1.74; O 109: -2.66 1.24 1.46; O 136: 0.35 2.84 -1.63; Ga 42: 2.70 -1.13 1.79; Zn 51: 0.84 2.14 2.68; O 157: 1.89 -0.04 3.04; Ga 44: 2.07 -0.21 -2.92; O 153: 0.46 0.36 -3.55; O 145: -0.73 1.26 3.38; O 133: -3.41 -1.46 0.55; In 29: -0.87 1.98 -3.20; Zn 49: 0.29 -3.08 2.40; O 73: 3.87 -0.34 0.56; In 36: -3.02 2.54 -0.22", "atoms": [{"line": "O 1s of atom 93", "is": "the most changed O within 4 Å", "neighbours_(and_how_many_O_each_metal_has)": "Ga at 1.82 Å (4 O), Ga at 1.87 Å (3 O), Zn at 2.04 Å (5 O)", "from_the_defect_Å": 3.13, "in_the_perfect_film": "Ga at 1.82 Å (4 O), Ga at 1.83 Å (4 O), Zn at 2.05 Å (5 O)", "moved_from_there_Å": 0.04, "initial-state_shift_in_r²SCAN_eV": -0.12, "of_which_the_change_from_the_perfect_film_eV": -0.19, "shift_with_the_hole_eV": {"r²SCAN": 0.07, "LAK": 0.07, "HSE06": 0.05}}, {"line": "Ga 2p of atom 43", "is": "a metal with a share of the trapped electrons", "neighbours": "O at 1.87, 1.88 and 1.95 Å; nearest metal Zn at 2.72 Å", "from_the_defect_Å": 1.56, "in_the_perfect_film": "O at 1.83, 1.85, 1.86 and 1.90 Å; nearest metal Ga at 3.08 Å", "moved_from_there_Å": 0.31, "s_electrons_gained_in_r²SCAN": 0.06, "initial-state_shift_in_r²SCAN_eV": 0.54, "of_which_the_change_from_the_perfect_film_eV": 0.24, "shift_with_the_hole_eV": {"r²SCAN": -0.01, "LAK": 0.02, "HSE06": 0.0}}], "other_atoms_within_4_Å": {"columns": "the atom (and its neighbours), its distance from the defect in Å, its initial-state shift in r²SCAN, and the change in that from the perfect film, in eV", "rows": ["Zn 64 (3 O, was 4 O) 1.70 0.82 0.96", "Zn 67 (3 O, was 4 O) 1.81 1.05 0.81", "O 83 (In2Ga) 2.69 0.30 -0.12", "O 162 (InGa2Zn) 2.89 0.93 -0.15", "O 81 (In3) 2.89 -0.12 0.04", "In 8 (5 O) 2.96 0.40 -0.14", "O 101 (In2Zn2) 2.98 -0.01 0.15", "O 122 (GaZn2) 3.17 -0.04 -0.03", "O 104 (GaZn3) 3.28 0.49 -0.08", "O 109 (In3Zn) 3.28 -0.15 0.06", "O 136 (In2Zn2) 3.29 -0.05 -0.05", "Ga 42 (4 O) 3.43 0.51 -0.09", "Zn 51 (4 O) 3.53 0.55 -0.01", "O 157 (InGaZn2) 3.58 0.39 -0.02", "Ga 44 (4 O) 3.58 -0.28 -0.09", "O 153 (In2Ga) 3.60 -0.63 -0.05", "O 145 (In2Zn2) 3.68 0.26 -0.01", "O 133 (In4) 3.75 0.18 -0.03", "In 29 (6 O, was 5 O) 3.87 -0.37 0.00", "Zn 49 (5 O) 3.92 -0.05 0.00", "O 73 (Ga2Zn2) 3.93 0.71 -0.04", "In 36 (6 O) 3.95 -0.37 -0.02"]}, "initial-state_shifts_in_r²SCAN_of_the_cell's_95_O": {"mean_change_from_the_perfect_film_of_the_14_within_4_Å_eV": -0.04, "greatest_eV": {"here": 0.93, "at_the_same_sites_in_the_perfect_film": 1.08}, "number_over_+0.8_eV": {"here": 2, "at_the_same_sites_in_the_perfect_film": 2}}, "mean_seconds_for_one_hole_on_16_vCPUs,_with_the_last_two_starting_from_r²SCAN's_orbitals": {"the start in PBEsol": 240, "r²SCAN": 406, "LAK": 500, "HSE06": 2819}, "run_times": ["r²SCAN ground state, with core levels and field gradients, in VASP, 2 runs (167 to 168 atoms): 593 to 989 s each on 16 vCPUs (AMD EPYC, Intel Xeon).", "single points with a core hole in r²SCAN, then LAK, then HSE06, in VASP, 2 runs (167 atoms): 3,932 to 4,004 s each on 16 vCPUs (AMD EPYC, Intel Xeon).", "LAK ground state, with core levels and field gradients, in VASP (167 atoms): 844 s on 16 vCPUs (Intel Xeon).", "HSE06 ground state, with core levels and field gradients, in VASP (167 atoms): 4,531 s on 16 vCPUs (AMD EPYC)."]}